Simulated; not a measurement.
{"material": "amorphous Mg₀.₉B₀.₁O₁.₀₅ on GaN", "family": "amorphous insulators on GaN and silicon carbide", "design": {"channel": "GaN", "host": "Mg", "guest": "B", "share": 0.1, "nitrogen": 0}, "what": "one cell of amorphous Mg₀.₉B₀.₁O₁.₀₅", "formula": "Mg58B6O67", "method": "Quenched from the melt with the learned potential PET-MAD, which also gave the vibrations, and relaxed with its cell in r²SCAN (our DFT code). The gap with vibrations is from one snapshot, so its difference from the gap at rest is noisy. A gap is at Γ. It passes over one filled level for every 20 anions, and up to as many empty ones that are spread over fewer than ten atoms. The optical permittivity is from r²SCAN in VASP.", "check_against_measurements": {"summary": "Barriers for holes were compared with 18 photoemission values from three groups, mostly of simple oxides on GaN. A change of insulator within one group's values was 0.63 eV off, against 1.03 eV for predicting no change, but among the metal oxides alone it was hardly better than predicting no change. Barriers for electrons failed the same check (1.6 eV off, no better than no change), and oxynitrides, the interface's own dipole and the other properties are unchecked.", "properties": {"barrier for holes": {"bar": "missed, with an error in a change of 0.63 eV, where 0.5 was allowed and predicting no change gives 1.03", "least_change_taken_as_resolved": "0.65 eV"}}, "failed": {"barrier for electrons": "an error in a change of 1.63 eV, against a bar of 0.50 and 1.60 for predicting no change"}}, "known_limit": "Against 12 measured cases on GaN and SiC, ten of this method's conduction edges were within about 0.8 eV, as often high as low. MgO's was about 3 eV too low, and that of an oxide of Al and Ti 1.5 eV too high. So a change in the barrier for electrons between insulators was no better than predicting none.", "caveats": ["By our own rule, a cell is partly crystallised if its cations' strongest Bragg peak is over half a perfect crystal's. Glassy ones have 0.15 to 0.4 of it, and some lie between.", "The hybrid's gaps of these glasses can miss those of real films by about 2 eV either way. Silica's is 9.9 eV against a measured 8.9 (Afanas'ev and Stesmans, 2000), and MgO's barriers on GaN are 2.3 eV for holes and 0.1 for electrons, against a measured 1.2 and 2.8 (Supardan and colleagues, 2019)."], "quench_ps": 14.7, "partly_crystallised": false, "density_g_cm3": 2.777, "optical_permittivity_zz": 2.757, "gap_ev": {"r2scan": 3.588, "hse06": 4.589, "dielectric_dependent_pbe0": 6.386, "dielectric_dependent_pbe0_with_vibrations": 6.097}, "cations": {"B": {"anions_around": 3.333, "median_bond_angstrom": 1.39}, "Mg": {"anions_around": 4.483, "median_bond_angstrom": 2.004}}, "largest_force_left_ev_angstrom": 0.042, "structure_from_learned_potential": {"lattice_angstrom": [[11.517, 0.0, 0.0], [0.0, 11.517, 0.0], [0.0, 0.0, 11.517]], "sites_fractional": [["O", 0.967, 0.2083, 0.8338], ["Mg", 0.2038, 0.8313, 0.3739], ["Mg", 0.8468, 0.7908, 0.7969], ["O", 0.8216, 0.3099, 0.2037], ["Mg", 0.6835, 0.5427, 0.7835], ["O", 0.6571, 0.9745, 0.2405], ["Mg", 0.4057, 0.0708, 0.0732], ["O", 0.217, 0.4949, 0.4144], ["Mg", 0.4262, 0.8892, 0.5773], ["O", 0.6163, 0.2838, 0.6147], ["O", 0.5167, 0.7812, 0.0364], ["Mg", 0.2489, 0.2415, 0.1404], ["O", 0.271, 0.0695, 0.1786], ["O", 0.7008, 0.5223, 0.2291], ["Mg", 0.5293, 0.1968, 0.4865], ["Mg", 0.6747, 0.6264, 0.3589], ["O", 0.3743, 0.226, 0.0197], ["O", 0.4392, 0.8074, 0.736], ["O", 0.8837, 0.964, 0.4499], ["Mg", 0.4223, 0.4584, 0.6865], ["O", 0.1295, 0.0221, 0.9512], ["Mg", 0.495, 0.2873, 0.2342], ["O", 0.164, 0.838, 0.7504], ["Mg", 0.0619, 0.7353, 0.1665], ["O", 0.4086, 0.4257, 0.5195], ["O", 0.905, 0.4356, 0.0169], ["Mg", 0.1276, 0.043, 0.2594], ["Mg", 0.9985, 0.303, 0.4079], ["Mg", 0.3079, 0.7021, 0.7499], ["O", 0.9426, 0.6544, 0.8426], ["O", 0.8825, 0.9549, 0.8461], ["Mg", 0.845, 0.1131, 0.9057], ["Mg", 0.1593, 0.0198, 0.7825], ["Mg", 0.9629, 0.5327, 0.7271], ["Mg", 0.0872, 0.5696, 0.3453], ["Mg", 0.2264, 0.4732, 0.8326], ["O", 0.2302, 0.6398, 0.8824], ["O", 0.4167, 0.5518, 0.1252], ["Mg", 0.3603, 0.2286, 0.846], ["Mg", 0.2612, 0.6099, 0.0429], ["O", 0.3299, 0.3369, 0.2555], ["Mg", 0.1044, 0.1878, 0.9362], ["Mg", 0.5726, 0.4279, 0.5166], ["Mg", 0.8765, 0.3446, 0.8638], ["O", 0.1454, 0.5774, 0.178], ["Mg", 0.7857, 0.1054, 0.4743], ["O", 0.8454, 0.2637, 0.4773], ["O", 0.208, 0.8001, 0.554], ["O", 0.3875, 0.3948, 0.835], ["B", 0.6316, 0.9923, 0.5811], ["O", 0.633, 0.8658, 0.5527], ["O", 0.5677, 0.3481, 0.0802], ["O", 0.0853, 0.257, 0.0922], ["O", 0.4172, 0.8915, 0.4], ["Mg", 0.0766, 0.2469, 0.6988], ["O", 0.5014, 0.1329, 0.8407], ["B", 0.8472, 0.7594, 0.1147], ["Mg", 0.0273, 0.0533, 0.463], ["Mg", 0.4556, 0.9688, 0.801], ["Mg", 0.7425, 0.3579, 0.3479], ["Mg", 0.2982, 0.3291, 0.4317], ["B", 0.4373, 0.7577, 0.3968], ["B", 0.2154, 0.8711, 0.6474], ["O", 0.728, 0.486, 0.4748], ["O", 0.806, 0.7171, 0.4176], ["Mg", 0.9116, 0.9914, 0.682], ["Mg", 0.7433, 0.3418, 0.0602], ["O", 0.741, 0.0401, 0.6413], ["Mg", 0.8654, 0.4876, 0.1969], ["O", 0.0564, 0.0721, 0.6336], ["O", 0.229, 0.4381, 0.005], ["Mg", 0.9406, 0.1942, 0.1693], ["Mg", 0.6403, 0.7258, 0.9397], ["O", 0.1287, 0.881, 0.2228], ["O", 0.8986, 0.6525, 0.1293], ["O", 0.8184, 0.4432, 0.7391], ["Mg", 0.3526, 0.049, 0.3402], ["Mg", 0.5669, 0.7178, 0.6564], ["B", 0.4109, 0.832, 0.0204], ["Mg", 0.3382, 0.5849, 0.4998], ["O", 0.3391, 0.7001, 0.3375], ["O", 0.4922, 0.1058, 0.2347], ["O", 0.4505, 0.7166, 0.5141], ["Mg", 0.7617, 0.9592, 0.1094], ["Mg", 0.7703, 0.3577, 0.5984], ["O", 0.0857, 0.417, 0.7473], ["O", 0.8729, 0.8474, 0.1881], ["Mg", 0.574, 0.2093, 0.9723], ["O", 0.6798, 0.5582, 0.9605], ["Mg", 0.396, 0.3988, 0.0109], ["O", 0.32, 0.7824, 0.0819], ["O", 0.7789, 0.788, 0.0206], ["Mg", 0.6177, 0.1549, 0.7208], ["Mg", 0.1479, 0.4623, 0.5843], ["O", 0.2819, 0.9722, 0.6514], ["O", 0.364, 0.169, 0.4632], ["Mg", 0.5931, 0.9057, 0.3792], ["O", 0.1871, 0.0089, 0.4166], ["Mg", 0.8528, 0.5919, 0.9719], ["O", 0.3901, 0.9355, 0.9647], ["O", 0.7357, 0.2455, 0.9154], ["Mg", 0.2011, 0.9125, 0.0661], ["O", 0.9211, 0.8204, 0.6449], ["O", 0.2785, 0.5585, 0.6628], ["Mg", 0.2964, 0.505, 0.2548], ["Mg", 0.9823, 0.9453, 0.9862], ["Mg", 0.9185, 0.8298, 0.3462], ["O", 0.9546, 0.4658, 0.3418], ["O", 0.1367, 0.2883, 0.5281], ["O", 0.5292, 0.019, 0.647], ["O", 0.6043, 0.0676, 0.0686], ["O", 0.5644, 0.5441, 0.6667], ["O", 0.6253, 0.0538, 0.4669], ["O", 0.5461, 0.7404, 0.3245], ["Mg", 0.8774, 0.5658, 0.4627], ["Mg", 0.0915, 0.7305, 0.8696], ["O", 0.5834, 0.312, 0.373], ["Mg", 0.4397, 0.7115, 0.1895], ["Mg", 0.7965, 0.8352, 0.5375], ["O", 0.068, 0.8036, 0.0134], ["B", 0.5871, 0.0518, 0.1863], ["O", 0.0086, 0.5711, 0.57], ["O", 0.2114, 0.1836, 0.789], ["O", 0.6926, 0.7217, 0.779], ["Mg", 0.0447, 0.7365, 0.5597], ["Mg", 0.2304, 0.1139, 0.5531], ["O", 0.053, 0.7317, 0.382], ["Mg", 0.5891, 0.5175, 0.104], ["O", 0.014, 0.1534, 0.3195], ["Mg", 0.0777, 0.4271, 0.0702], ["O", 0.8851, 0.0665, 0.0654]]}, "structure_after_r2scan": {"lattice_angstrom": [[11.652, 0.045, -0.097], [0.045, 11.262, -0.137], [-0.097, -0.137, 11.609]], "sites_fractional": [["O", 0.9653, 0.2087, 0.8359], ["Mg", 0.2038, 0.83, 0.3758], ["Mg", 0.8474, 0.7885, 0.7909], ["O", 0.8197, 0.3082, 0.2029], ["Mg", 0.6832, 0.5413, 0.7846], ["O", 0.6571, 0.9691, 0.2407], ["Mg", 0.4026, 0.0694, 0.0761], ["O", 0.214, 0.4949, 0.418], ["Mg", 0.4244, 0.8866, 0.5746], ["O", 0.6185, 0.2847, 0.6117], ["O", 0.5168, 0.7739, 0.0344], ["Mg", 0.2483, 0.244, 0.1404], ["O", 0.2693, 0.0697, 0.1795], ["O", 0.701, 0.5222, 0.2246], ["Mg", 0.5277, 0.1999, 0.4834], ["Mg", 0.6752, 0.6264, 0.3559], ["O", 0.372, 0.2253, 0.0215], ["O", 0.4395, 0.805, 0.732], ["O", 0.8835, 0.9681, 0.4545], ["Mg", 0.4244, 0.4553, 0.6876], ["O", 0.1299, 0.0205, 0.9508], ["Mg", 0.4946, 0.2898, 0.2315], ["O", 0.1649, 0.8356, 0.7454], ["Mg", 0.0595, 0.7366, 0.168], ["O", 0.41, 0.4229, 0.5196], ["O", 0.9039, 0.4347, 0.0181], ["Mg", 0.1288, 0.0431, 0.2628], ["Mg", 0.997, 0.3051, 0.4096], ["Mg", 0.3093, 0.7023, 0.7545], ["O", 0.9434, 0.6541, 0.844], ["O", 0.8852, 0.9526, 0.8444], ["Mg", 0.845, 0.1121, 0.9057], ["Mg", 0.1584, 0.0191, 0.7826], ["Mg", 0.9622, 0.5307, 0.7259], ["Mg", 0.0861, 0.5684, 0.3443], ["Mg", 0.2271, 0.4721, 0.8309], ["O", 0.2326, 0.6427, 0.8839], ["O", 0.4141, 0.5506, 0.1224], ["Mg", 0.3581, 0.2272, 0.8489], ["Mg", 0.2578, 0.6113, 0.0436], ["O", 0.3315, 0.3407, 0.2562], ["Mg", 0.1034, 0.1909, 0.9377], ["Mg", 0.5725, 0.4332, 0.5164], ["Mg", 0.8699, 0.3448, 0.8656], ["O", 0.145, 0.5768, 0.1795], ["Mg", 0.7809, 0.1071, 0.4794], ["O", 0.8483, 0.2642, 0.48], ["O", 0.2126, 0.7957, 0.5515], ["O", 0.3888, 0.3957, 0.8363], ["B", 0.6294, 0.9906, 0.5805], ["O", 0.6322, 0.8614, 0.5507], ["O", 0.5671, 0.3481, 0.0801], ["O", 0.0854, 0.259, 0.0958], ["O", 0.4151, 0.8878, 0.3981], ["Mg", 0.0742, 0.2458, 0.7017], ["O", 0.5008, 0.1347, 0.8386], ["B", 0.8495, 0.7628, 0.1198], ["Mg", 0.0262, 0.06, 0.4656], ["Mg", 0.4561, 0.9684, 0.7977], ["Mg", 0.7401, 0.3592, 0.344], ["Mg", 0.2975, 0.3296, 0.4292], ["B", 0.4375, 0.751, 0.394], ["B", 0.2179, 0.8697, 0.6454], ["O", 0.7273, 0.4897, 0.4734], ["O", 0.8049, 0.7195, 0.4133], ["Mg", 0.9119, 0.9925, 0.6823], ["Mg", 0.7408, 0.342, 0.061], ["O", 0.7389, 0.0386, 0.6419], ["Mg", 0.8646, 0.4878, 0.1964], ["O", 0.0551, 0.0711, 0.6365], ["O", 0.2246, 0.4365, 0.0006], ["Mg", 0.9432, 0.1966, 0.1694], ["Mg", 0.6445, 0.7299, 0.9405], ["O", 0.1371, 0.8776, 0.224], ["O", 0.9002, 0.6528, 0.1327], ["O", 0.8184, 0.4429, 0.7391], ["Mg", 0.3524, 0.0472, 0.3388], ["Mg", 0.5686, 0.7174, 0.6553], ["B", 0.4139, 0.8307, 0.0171], ["Mg", 0.3357, 0.5845, 0.5049], ["O", 0.3403, 0.6908, 0.3334], ["O", 0.4907, 0.1, 0.232], ["O", 0.4526, 0.7113, 0.5097], ["Mg", 0.7657, 0.9647, 0.1139], ["Mg", 0.7692, 0.3607, 0.5963], ["O", 0.0877, 0.4181, 0.7446], ["O", 0.8808, 0.8538, 0.1917], ["Mg", 0.5744, 0.2067, 0.9722], ["O", 0.6827, 0.5572, 0.9598], ["Mg", 0.3926, 0.4009, 0.0116], ["O", 0.3235, 0.7876, 0.0805], ["O", 0.7791, 0.7905, 0.0276], ["Mg", 0.6159, 0.1581, 0.7208], ["Mg", 0.1473, 0.4614, 0.5857], ["O", 0.2826, 0.9731, 0.6527], ["O", 0.3644, 0.1686, 0.4624], ["Mg", 0.5906, 0.9032, 0.3774], ["O", 0.1852, 0.0096, 0.419], ["Mg", 0.8546, 0.5953, 0.973], ["O", 0.3977, 0.9353, 0.9605], ["O", 0.7327, 0.2446, 0.9138], ["Mg", 0.1995, 0.9123, 0.0693], ["O", 0.9195, 0.8174, 0.6422], ["O", 0.2799, 0.5558, 0.6648], ["Mg", 0.2985, 0.5138, 0.26], ["Mg", 0.9835, 0.9447, 0.9845], ["Mg", 0.9161, 0.8311, 0.3501], ["O", 0.9531, 0.4666, 0.3414], ["O", 0.1366, 0.2835, 0.5283], ["O", 0.5285, 0.0184, 0.6451], ["O", 0.6108, 0.0689, 0.0717], ["O", 0.5653, 0.5417, 0.6676], ["O", 0.6232, 0.0525, 0.4674], ["O", 0.5439, 0.7355, 0.3221], ["Mg", 0.8773, 0.5682, 0.4621], ["Mg", 0.0927, 0.7316, 0.8681], ["O", 0.5836, 0.3131, 0.3705], ["Mg", 0.4385, 0.7127, 0.1869], ["Mg", 0.7951, 0.8383, 0.5364], ["O", 0.0688, 0.8003, 0.0152], ["B", 0.588, 0.0481, 0.1859], ["O", 0.0069, 0.5701, 0.5708], ["O", 0.2085, 0.1858, 0.794], ["O", 0.6931, 0.7232, 0.7808], ["Mg", 0.047, 0.7377, 0.5606], ["Mg", 0.2329, 0.1161, 0.5526], ["O", 0.0516, 0.734, 0.3846], ["Mg", 0.5883, 0.5218, 0.0994], ["O", 0.0141, 0.1546, 0.3188], ["Mg", 0.0775, 0.4308, 0.0704], ["O", 0.8871, 0.0681, 0.0635]]}, "run_times": ["r²SCAN and HSE06 on the channel's crystal in our DFT code (4 atoms): 11 s on 16 vCPUs (Intel Xeon).", "melt, quench and vibrations of the glass with PET-MAD, 6 runs (131 atoms): 2,729 to 3,323 s each on 4 vCPUs (AMD EPYC).", "r²SCAN relaxation of the glass in our DFT code, 6 runs (131 atoms): 112 to 210 s each on 16 vCPUs (AMD EPYC).", "levels of the glass in our DFT code, once with HSE06 and twice with dielectric-dependent PBE0, 6 runs (131 atoms): 301 to 661 s each on 16 vCPUs (AMD EPYC, Intel Xeon).", "melt and quench of the insulator on the channel with PET-MAD, 10 runs (308 atoms): 829 to 6,040 s each on 16 vCPUs (AMD EPYC, Intel Xeon).", "r²SCAN relaxation of the stack in our DFT code, 10 runs (398 atoms): 351 to 791 s each on 16 vCPUs (AMD EPYC, Intel Xeon)."]}